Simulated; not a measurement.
{"formula": "Zr2CrFe3", "space_group": "P6_3/mmc", "property": "plasma frequency and Fermi velocity", "method": {"name": "r²SCAN", "program": "The DFT code and BoltzTraP2 26.3.1", "known_error": "In our tests on 28 metals, its plasma frequencies missed the measured ones by 13% in the median and were mostly too high, most of all in the magnets Fe and FeSn, at 1.7 and 2.6 times the measured."}, "notes": ["BoltzTraP2 interpolated the bands from 2604 irreducible k-points. The sums over the Fermi surface are at 300 K, without spin–orbit coupling. The plasma frequency is Drude's, unscreened. All electrons are taken to have one mean free path λ, which isn't calculated. Correlations that make electrons heavier are left out.", "These are the figures of the magnetic order that is given, and can change much with that order.", "The remaining notes are on the crystal's structure and ground state.", "r²SCAN puts the magnetic metals Cr, Fe and Co too low in energy beside many of their compounds, so one that has been made can seem unstable, most of all where that element is among its competing phases.", "r²SCAN can give a metal moments that are too large, or that the real one lacks, and can choose the wrong order."], "caution": "The crystal's structure or ground state is in some doubt; see the notes after the results.", "structure": {"cell": {"a": 5.013, "c": 8.284}, "sites": [["Zr", "4f", "1/3", "2/3", 0.0638], ["Cr", "2a", 0, 0, 0], ["Fe", "6h", 0.8308, 0.6616, 0.25]], "relaxed_in": "r²SCAN", "starting_structure": "a calculated one from the Materials Project"}, "values": {"plasma_frequency_eV": 1.86, "rms_fermi_velocity_1e5_m_per_s": 1.55, "resistivity_times_mean_free_path_1e-16_ohm_m2": 24.7, "lowest_plasma_frequency_eV": 1.44, "highest_plasma_frequency_eV": 2.04, "resistivity_times_mean_free_path_along_best_axis_1e-16_ohm_m2": 21.9, "resistivity_times_mean_free_path_along_worst_axis_1e-16_ohm_m2": 33.1}, "ground_state": {"method": "r²SCAN", "program": "dft", "energy_above_hull_meV_per_atom": 91, "magnetic_order": "antiferromagnetic"}, "notes_on_the_results": {"notes": ["The plasma frequency is 2.04 eV in the ab plane and 1.44 along c, with a root mean square of 1.86. On their own k-mesh, these sums have 0.83 states per eV and atom at the Fermi level.", "The resistivity times λ is 21.9 × 10⁻¹⁶ Ω m² in the ab plane and 33.1 along c, with a harmonic mean of 24.7.", "The remaining notes are on the crystal's structure and ground state.", "Another structure of this formula, one from the Materials Project in space group Amm2, lies 33 meV per atom below the crystal.", "In its magnetic order, a distortion shifts atoms by up to 0.02 Å, which is averaged out in the structure that is given."]}, "run_times": {"this_property": ["r²SCAN single point with band energies, 14 runs (12 atoms, 600 k-points, spin-polarised): from 23 s (bands at 62 k-points) to 1.8 min (bands at 511 k-points) on 16 vCPUs, summing to 15 min.", "BoltzTraP2, band interpolation and Boltzmann transport, 5 runs (12 atoms, 14 bands): from 6 s (62 irreducible k-points) to 62 s (2,604 irreducible k-points) on 4 vCPUs (AMD EPYC), summing to 96 s.", "Together these used 4.1 vCPU-hours."]}}